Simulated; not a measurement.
{"formula": "CaCoTeO6", "space_group": "C2", "property": "piezoelectric response", "method": {"name": "r²SCAN+U (U = 2.3 eV on Co), from the Berry phases and stresses of strained cells, the Born charges and the vibrations at Γ, at 0 K, with those charges from Berry phases, and with the electronic permittivity in HSE06, in its magnetic order", "program": "dft", "known_error": "In our tests of r²SCAN on three crystals like wurtzite, d₃₃ was 2 to 20% from the measured one, and a soft crystal's coefficients, or those whose electrons' and atoms' parts largely cancel, can be much further off; none of those tests was on a magnet."}, "notes": ["Perturbation theory here doesn't take r²SCAN with spin, so the electronic permittivity, on which k² and g rest in part, is HSE06's. In our tests HSE06's electronic permittivity was 5% below the measured one in MnO, and 7 to 25% below PBEsol+U's in four oxides.", "The coefficients are the independent ones of one domain, in Voigt's notation, with x along a and y in the plane of a and b. e is for a held strain, and d for a free crystal. Both change sign in the inverted crystal.", "The values leave out spin–orbit coupling.", "The remaining notes are on the crystal's structure and ground state.", "The crystal's structure is within 0.1 Å of space group P312.", "In our tests on oxides, the gap in r²SCAN with a U missed measured ones by 0.5 eV on average, and was about as often too wide as too narrow.", "r²SCAN+U can choose the wrong magnetic order, or give one to a crystal that really has none.", "With a U, an order of the d orbitals can distort a crystal far more than it really does."], "caution": "The crystal's structure or ground state is in some doubt; see the notes after the results.", "values": {"largest_longitudinal_e_C_per_m2": 0.37, "largest_longitudinal_d_pC_per_N": 2.3, "largest_shear_d_pC_per_N": 5.1, "size_of_hydrostatic_d_pC_per_N": 0.4, "largest_longitudinal_g_mV_m_per_N": 20.8, "largest_thickness_coupling_k2_percent": 0.5, "largest_shear_thickness_coupling_k2_percent": 1.6, "largest_clamped_film_e31f_C_per_m2": 0.53, "largest_harvesting_figure_GPa": 2.5, "e_C_per_m2": {"e14": 0.05, "e16": -0.37, "e21": -0.23, "e22": 0.37, "e23": 0.02, "e25": 0.01, "e34": 0.05, "e36": 0.01}, "d_pC_per_N": {"d14": -0.4, "d16": -5.1, "d21": -1.7, "d22": 2.2, "d23": 0.0, "d25": 1.3, "d34": 1.2, "d36": 0.4}, "elastic_constants_GPa": {"C11": 275, "C12": 107, "C13": 64.0, "C22": 269, "C23": 62.0, "C33": 134, "C44": 48.1, "C55": 49.6, "C66": 74.9, "C15": 14.1, "C25": -15.3, "C35": 1.6, "C46": -14.8}}, "structure": {"cell": {"a": 5.028, "b": 8.603, "c": 5.085, "beta": 90.57}, "sites": [["Ca", "2a", 0, 0, 0], ["Co", "2b", 0, 0.6699, 0.5], ["Te", "2b", 0, 0.331, 0.5], ["O", "4c", 0.129, 0.5019, 0.7071], ["O", "4c", 0.1795, 0.8087, 0.7086], ["O", "4c", 0.1908, 0.1835, 0.7113]], "relaxed_in": "r²SCAN+U (U = 2.3 eV on Co)", "starting_structure": "a guess, made by putting other elements into a structure that a learned potential had relaxed, and scaling its cell"}, "ground_state": {"method": "r²SCAN+U", "program": "dft", "energy_above_hull_meV_per_atom": 7, "magnetic_order": "ferromagnetic", "kind_of_order_is_decided_in_this_method": false}, "notes_on_the_results": {"notes": ["The longitudinal e is largest in size along b, at +0.37 C/m². Of that, −0.23 comes from the electrons with the atoms held, and +0.60 from the atoms' shifts, to which the vibration at 508 cm⁻¹ (80% O and 20% Co, by kinetic energy) gives +0.40.", "A plate's most nearly longitudinal thickness vibration has a coupling k² of up to 0.5%, with the plate's normal along b. Along it, the static permittivity with the cell held is 11.6, and the stiffness against stretching is 269 GPa. A shear thickness vibration's k² is up to 1.6%, with the normal along a. Its motion is along (x, y, z) = (0.00, 1.00, 0.00), with an e of 0.37 C/m² in size and a stiffness at zero field of 74.9 GPa. The static permittivity along that normal is 12.7.", "In a film that its substrate holds in the plane, the transverse coefficient e₃₁,f, which is the charge on its faces for a stretch in the plane, is up to 0.53 C/m² in size, with the film's normal along (x, y, z) = (0.86, 0.50, 0.00). With that normal, e₃₁,f is +0.53 C/m² for a stretch along (x, y, z) = (−0.50, 0.86, 0.05), against +0.08 for one across that. Of the +0.53, −0.15 comes from the electrons with the atoms held, and +0.68 from the atoms' shifts. The harvesting figure e₃₁,f²/ε is up to 2.5 GPa, with the normal along (x, y, z) = (0.85, 0.52, −0.10), where the film's relative permittivity is 12.3.", "In size, the largest longitudinal d is 2.3 pC/N, along (x, y, z) = (0.86, 0.50, −0.07). The largest voltage coefficient g of a plate with electrodes on its faces, which is d over the free crystal's permittivity, both along its normal, is 20.8 mV m/N, along b. The largest shear coefficient of any cut is 5.1 pC/N in size, with the field along a, and the shear in a plane that contains the field. The hydrostatic coefficient, which is the polarisation that an equal pressure on all sides gives, is 0.4 pC/N in size. For a field along the polar axis, in whichever sense gives the larger result, the least of the three principal strain coefficients is −1.9 pC/N.", "For comparison, the crystal was relaxed again and calculated wholly in PBEsol, with a U of 3.32 eV on Co. Its volume there is 0.3% smaller. Its gap on the k-mesh is then 1.03 eV. That gives a largest longitudinal e of 0.34 C/m² and d of 2.3 pC/N. That relaxation, and any run in PBEsol with phonons or Berry phases, count in this record's times, but not in its values.", "The remaining notes are on the crystal's structure and ground state.", "The crystal's relaxation began in space group P312 with 9 atoms in the primitive cell, and didn't keep that symmetry.", "The magnetic order is undecided, since the lowest states are too close to rank with confidence.", "The gap depends on the order: in r²SCAN+U and on the same k-points, another state, with opposed spins and no net moment, has a gap that is 0.07 eV wider."]}, "run_times": {"this_property": ["r²SCAN+U finite-difference Γ-point phonons with their ground state (9 atoms, 128 k-points, spin-polarised): 2.0 min on 16 vCPUs (AMD EPYC).", "r²SCAN+U single point with Berry-phase polarisation (9 atoms, 6×6×6 k-mesh, spin-polarised): 16 s on 4 vCPUs (AMD EPYC).", "r²SCAN+U single point with Berry-phase polarisation, 36 runs (9 atoms, spin-polarised): from 9 s (6×6×6 k-mesh) to 23 s (7×7×7 k-mesh) on 16 vCPUs, summing to 9.6 min.", "HSE06 single point (9 atoms, 36 k-points, spin-polarised): 60 s on 16 vCPUs (Intel Xeon).", "HSE06 DFPT permittivity and Born charges with their ground state (9 atoms, 36 k-points, further k-points of its own for the field's response, spin-polarised): 1.9 min on 16 vCPUs (AMD EPYC).", "PBEsol+U single point, 4 runs (9 atoms, spin-polarised): from 7 s (45 k-points, light settings) to 13 s (96 k-points) on 4 vCPUs (AMD EPYC), summing to 42 s.", "PBEsol+U search for the lowest filling of the orbitals, 2 runs (9 atoms, 3×3×3 k-mesh, spin-polarised, light settings): 7 to 24 s each on 4 vCPUs (AMD EPYC).", "PBEsol+U relaxation (9 atoms, 96 k-points, spin-polarised, 10 steps): 48 s on 4 vCPUs (AMD EPYC).", "PBEsol+U relaxation (9 atoms, 360 k-points, spin-polarised, 2 steps): 13 s on 16 vCPUs (AMD EPYC).", "PBEsol+U single point with band energies (9 atoms, 360 k-points, bands at 152 k-points, spin-polarised): 21 s on 16 vCPUs (AMD EPYC).", "PBEsol+U single point with band energies (9 atoms, 360 k-points, bands at 26 k-points, spin-polarised): 29 s on 4 vCPUs (AMD EPYC).", "PBEsol+U DFPT Γ-point phonons, permittivity and Born charges with their ground state (9 atoms, 192 k-points, further k-points of its own for the field's response, spin-polarised): 66 s on 16 vCPUs (AMD EPYC).", "PBEsol+U single point with Berry-phase polarisation, 5 runs (9 atoms, 7×7×7 k-mesh, spin-polarised): 15 to 16 s each on 4 vCPUs (AMD EPYC), summing to 76 s.", "PBEsol+U single point with Berry-phase polarisation, 4 runs (9 atoms, 7×7×7 k-mesh, spin-polarised): 15 to 22 s each on 16 vCPUs, summing to 76 s.", "Together these used 4.9 vCPU-hours."]}}